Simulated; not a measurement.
{"formula": "Y2Te3", "space_group": "C2/m", "property": "relaxed structure and formation energy", "method": {"name": "r²SCAN+rVV10", "program": "dft", "known_error": "On compounds with a large volume per atom in our tests, it missed measured formation enthalpies by 0.06 eV per atom and volumes by 1.7% on average. Its competing phases and elements may have used one too. Put on one zero, their energies agreed within 0.13 meV per atom in nine of ten, but about one magnetic run in fifty ended in another state."}, "notes": ["A learned potential took the relaxation's first steps, and DFT finished it. No distortion of lower symmetry was looked for, except any that an order of spins or orbitals brings, so the crystal may be unstable against one.", "The values with spin–orbit coupling rest on a further run, with no atom moved. All the others leave it out.", "The hull is built from a list of measured and predicted phases of these elements, in the same method. Most of those were relaxed by a learned potential and then loosely by DFT, which in a few left the potential's cell as it was.", "In our tests the cohesive energies of 22 transition metals missed by 0.4 eV per atom on average, and a compound carries its elements' errors in proportion.", "A label such as Y1 counts that element's sites, in the structure's order.", "The formation energy is relative to hcp Y (ferromagnetic in r²SCAN+rVV10, unlike the real metal; the moments lower that metal by about 40 meV per Y atom) and trigonal Te.", "Without spin–orbit coupling, a narrow gap in r²SCAN+rVV10 of a compound of Sb, Te, Hg or Tl can be too wide as well as too narrow.", "With spin–orbit coupling a gap in r²SCAN+rVV10 is usually too narrow, so it needn't be nearer the real one than the gap without."], "values": {"formation_energy_eV_per_atom": -1.684, "energy_above_hull_meV_per_atom": 0, "cohesive_energy_eV_per_atom": 4.92, "band_gap_eV": 0.83, "gap_is_direct": false, "least_direct_gap_eV": 1.51, "density_g_per_cm3": 5.39, "volume_Å3_per_atom": 34.56, "magnetic_order": "none", "formation_energy_with_spin_orbit_eV_per_atom": -1.675, "band_gap_with_spin_orbit_eV": 0.54, "least_direct_gap_with_spin_orbit_eV": 1.42, "dimensions_of_bonding": 3, "is_polar": false, "nearest_neighbours_Å": {"Y–Te": 3.05}, "neighbours": {"Y1": "6 Te (4 at 3.07 and 2 at 3.08 Å) [YTe₆ octahedron]", "Y2": "6 Te (2 at 3.05 and 4 at 3.06 Å) [YTe₆ octahedron]", "Y3": "6 Te (4 at 3.07 and 2 at 3.08 Å) [YTe₆ octahedron]", "Te1": "4 Y (1 at 3.05, 2 at 3.07 and 1 at 3.08 Å)", "Te2": "4 Y (1 at 3.06, 2 at 3.07 and 1 at 3.08 Å)"}, "lowest_mixture_of_other_formulas": [{"formula": "Y5Te7", "space_group": "C2/m", "share_of_atoms": 0.8, "formation_energy_eV_per_atom": -1.649, "structure_is_by_analogy": true}, {"formula": "YTe2", "space_group": "Immm", "share_of_atoms": 0.2, "formation_energy_eV_per_atom": -1.395, "structure_is_from": "Alexandria"}], "energy_above_that_mixture_meV_per_atom": -85}, "structure": {"cell": {"a": 7.514, "b": 13.009, "c": 7.502, "beta": 109.52}, "sites": [["Y", "2a", 0, 0, 0], ["Y", "2d", 0, 0.5, 0.5], ["Y", "4g", 0, 0.334, 0], ["Te", "4i", 0.2488, 0, 0.7458], ["Te", "8j", 0.2493, 0.3335, 0.7486]], "relaxed_in": "r²SCAN+rVV10", "before_relaxation": {"source": "a calculated one from the Alexandria database", "space_group": "C2/m", "cell": {"a": 7.557, "b": 13.083, "c": 7.575, "beta": 109.5}, "sites": [["Y", "2a", 0, 0, 0], ["Y", "2d", 0, 0.5, 0.5], ["Y", "4g", 0, 0.3343, 0], ["Te", "4i", 0.2497, 0, 0.7466], ["Te", "8j", 0.2493, 0.3339, 0.7498]]}}, "notes_on_the_results": {"notes": ["Through their 6 Te, Y1 and Y3 each share edges with 8 Y, and corners with 2 Y (Y–Te–Y 179 to 180°). Through its 6 Te, Y2 shares edges with 6 Y, and corners with 6 Y (Y–Te–Y 179 to 180°).", "Another structure of this formula, one from the Materials Project in space group Fddd, lies 1 meV per atom below the crystal, which counts as a tie, and has nearly the same volume.", "No moments survive from a start with parallel spins.", "The band gap is indirect, from Γ to the zone-boundary point k = (0, 1, 0). The least direct gap lies at the zone-boundary point k = (0, 1, 0). Here k is in the reciprocal axes of the conventional cell."]}, "run_times": {"relaxation_and_ground_state": ["The learned potential PET-MAD, first guess at the structure, which DFT may not use (10 atoms): 12 s on 4 vCPUs (AMD EPYC).", "r²SCAN+rVV10 single point, 2 runs (10 atoms): 12 s (36 k-points) and 17 s (3×3×3 k-mesh, spin-polarised) on 4 vCPUs (AMD EPYC).", "r²SCAN+rVV10 single point (10 atoms, 5×5×5 k-mesh): 8 s on 16 vCPUs (AMD EPYC).", "r²SCAN+rVV10 relaxation (10 atoms, 3×3×3 k-mesh, 4 steps): 7 s on 16 vCPUs (AMD EPYC).", "r²SCAN+rVV10 single point with band energies, 2 runs (10 atoms, 4×4×4 k-mesh): 12 s (bands at 55 k-points) and 25 s (bands at 137 k-points) on 16 vCPUs (AMD EPYC).", "r²SCAN+rVV10+SOC single point with band energies, 2 runs (10 atoms, 36 k-points): 15 s (with a search for the band edges over many further k-points) and 16 s (bands at 11 k-points) on 16 vCPUs (AMD EPYC).", "Together these used 25 vCPU-minutes."]}}